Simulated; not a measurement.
{"formula": "SrMn(CO3)2", "space_group": "R-3", "property": "band gap and magnetic moments under pressure", "method": {"name": "r²SCAN+U (U = 1.7 eV on Mn), from cells of slightly less and more volume with the shape and atoms relaxed, at 0 K", "program": "dft", "known_error": "In our tests of r²SCAN on nine mostly stiff crystals without moments, the gap's dE/d ln V was on average 1.0 eV from the measured one and its dE/dP 7 meV per GPa, though a soft crystal's error per GPa can be many times that, and those tests say nothing of a magnet's slopes."}, "notes": ["The remaining notes are on the crystal's structure and ground state.", "In our tests on oxides of divalent Mn or Ni, the gap in r²SCAN with a U was mostly too narrow, by up to 1.8 eV.", "r²SCAN+U can choose the wrong magnetic order, or give one to a crystal that really has none."], "values": {"gap_slope_with_pressure_meV_per_GPa": -59.7, "gap_slope_with_log_volume_eV": 4.85, "least_direct_gap_slope_with_log_volume_eV": 4.85, "log_moment_slope_with_log_volume": 0.04, "hydrostatic_bulk_modulus_GPa": 81.3}, "structure": {"cell": {"a": 4.991, "c": 16.884}, "sites": [["Sr", "3a", 0, 0, 0], ["Mn", "3b", 0, 0, 0.5], ["C", "6c", 0, 0, 0.2423], ["O", "18f", 0.0448, 0.2771, 0.2436]], "relaxed_in": "r²SCAN+U (U = 1.7 eV on Mn)", "starting_structure": "a calculated one from the Alexandria database"}, "ground_state": {"method": "r²SCAN+U", "program": "dft", "energy_above_hull_meV_per_atom": 19, "band_gap_eV": 4.39, "magnetic_order": "antiferromagnetic"}, "notes_on_the_results": {"notes": ["With 2% less and more volume (steps of 0.02 in ln V), and the shape and atoms relaxed, in the same magnetic order, the pressure changes by +1.69 and −1.56 GPa, which is a bulk modulus of 81.3 GPa. Each 1% of volume changes a by 0.16% and c by 0.68%.", "The r²SCAN+U gap changes by −101 meV when squeezed and by +94 meV when stretched, so dE/d ln V is 4.85 eV and dE/dP is −59.7 meV per GPa.", "The gap stays direct, so the least direct gap has nearly the same slope.", "The integral of the spin density's size, which is 0.50 μB per atom, changes by −0.08% when squeezed and by +0.08% when stretched, so d ln m/d ln V is 0.04."]}, "run_times": {"this_property": ["r²SCAN+U relaxation in a fixed cell, 9 runs (20 atoms, 168 k-points, spin-polarised): from 23 s (2 steps) to 54 s (5 steps) on 16 vCPUs (AMD EPYC), summing to 6.2 min.", "r²SCAN+U single point with band energies, 3 runs (20 atoms, 168 k-points, bands at 96 k-points, spin-polarised): 29 to 39 s each on 16 vCPUs (AMD EPYC), summing to 1.8 min.", "Together these used 2.1 vCPU-hours."]}}